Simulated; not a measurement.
{"formula": "Sr3CoSb2O9", "space_group": "C2/m", "property": "refractive index and optical absorption", "method": {"name": "r²SCAN+U by independent particles, moved to HSE06's gap, without excitons, local fields, phonons or spin–orbit coupling", "program": "dft", "known_error": "We have no test on magnets, and in our tests on 54 other crystals with direct gaps over 1.2 eV, it missed the refractive index measured below the gap by 3% on average."}, "notes": ["In a magnet one shift for all transitions is crude, and those within an ion's own shell, which colour many such crystals, are missing. If p, d or f levels of Sb form a band edge, spin–orbit coupling mixes them, which can brighten a weak or forbidden transition, though not one that parity forbids, and can shrink the spread between polarisations.", "The onsets share the error of HSE06's gap. In our tests on 44 magnetic insulators of 3d metals, HSE06 missed the measured gap, mostly an edge of absorption, by 0.7 eV on average, and was usually too wide.", "The remaining notes are on the crystal's structure and ground state.", "In our tests on oxides, the gap in r²SCAN with a U missed measured ones by 0.5 eV on average, and was about as often too wide as too narrow.", "r²SCAN+U can choose the wrong magnetic order, or give one to a crystal that really has none.", "With a U, an order of the d orbitals can distort a crystal far more than it really does."], "structure": {"cell": {"a": 17.753, "b": 8.124, "c": 5.617, "beta": 108.32}, "sites": [["Sr", "4g", 0, 0.2325, 0], ["Sr", "8j", 0.1732, 0.2422, 0.6749], ["Co", "4i", 0.1668, 0, 0.1674], ["Sb", "2c", 0, 0, 0.5], ["Sb", "2d", 0, 0.5, 0.5], ["Sb", "4i", 0.3345, 0, 0.8332], ["O", "4h", 0, 0.2559, 0.5], ["O", "4i", 0.0668, 0, 0.8474], ["O", "4i", 0.0942, 0, 0.3942], ["O", "4i", 0.2415, 0, 0.9499], ["O", "4i", 0.2681, 0, 0.4824], ["O", "4i", 0.4022, 0, 0.2111], ["O", "4i", 0.4379, 0, 0.7392], ["O", "8j", 0.1606, 0.2611, 0.1577]], "relaxed_in": "r²SCAN+U (U = 2.3 eV on Co)", "starting_structure": "a calculated one from the Materials Project"}, "values": {"refractive_index_at_long_wavelengths": 1.97, "electronic_permittivity": 3.88, "refractive_index_at_589_nm": 2.02, "refractive_index_at_589_nm_by_polarisation": {"at 4° from c": 2.01, "nearly perpendicular to the bc plane": 2.02, "along b": 2.03}, "birefringence_at_long_wavelengths": 0.021, "birefringence_at_589_nm": 0.024, "abbe_number": null, "onset_of_direct_absorption_at_1_per_μm_eV": 3.36, "onset_above_band_gap_eV": 1.04, "onset_of_direct_absorption_at_10_per_μm_eV": 4.27, "direct_absorption_at_589_nm_per_μm": 0, "efficiency_of_an_ideal_solar_cell_0.5_μm_thick_by_direct_absorption_percent": 3.1}, "ground_state": {"method": "r²SCAN+U", "program": "dft", "energy_above_hull_meV_per_atom": 0, "magnetic_order": "antiferromagnetic"}, "notes_on_the_results": {"notes": ["Every transition is moved up by 0.68 eV, which makes the least direct gap 2.32 eV, as in HSE06. That is also its band gap.", "The transition across r²SCAN+U's least direct gap is forbidden or nearly so: its Kane energy 2|p|²/m is under 0.01 eV. The first transition at that point whose mean Kane energy is 1 eV or more lies 1.51 eV higher.", "Direct absorption that is under 1 per μm, but can still matter in a thick piece, begins at the least direct gap of 2.32 eV.", "Some polarisation reaches 1 per μm at 3.33 eV, and at 3.56 eV all of them do, a spread of 0.23 eV. The first polarisation lies perpendicular to the ab plane and the last at 7° from a, 82° apart.", "Up to 9 eV, the mean ε₂, smoothed by 0.1 eV, has a peak of 1.9 at 6.4 eV.", "The mean index rises by 0.0437 from 656 to 486 nm, for an Abbe number of 23.3, which doesn't count, since the crystal absorbs at or near those wavelengths.", "Sunlight (AM1.5G) offers 8.7 mA/cm² above the band gap of 2.32 eV, of which a film 500 nm thick on a mirror, with no reflection at its front, absorbs 1.7. With only the radiative loss of a perfect absorber with that gap, a film's efficiency would be 3.1%.", "The remaining notes are on the crystal's structure and ground state.", "The crystal's relaxation began in space group Immm with 30 atoms in the primitive cell, and didn't keep that symmetry."]}, "run_times": {"this_property": ["HSE06 single point with band energies (60 atoms, 9 k-points, bands at 6 k-points, spin-polarised): 3.7 min on 32 vCPUs (AMD EPYC).", "r²SCAN+U single point with independent-particle optics (60 atoms, 64 k-points, 16-point k-mesh for the optics, 511 bands, k·p interpolation between the k-points, spin-polarised): 5.5 min on 16 vCPUs (AMD EPYC).", "r²SCAN+U single point with independent-particle optics (60 atoms, 64 k-points, 1 k-point for the optics, 163 empty bands, spin-polarised): 7.1 min on 16 vCPUs (AMD EPYC).", "Together these used 5.3 vCPU-hours."]}}